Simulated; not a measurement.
{"formula": "Cs2TlTeSe", "space_group": "P2_1/m", "property": "orbital make-up of the electronic states", "method": {"name": "r²SCAN+rVV10, with Löwdin's projections of the states", "program": "our DFT code", "known_error": "In our tests on 61 crystals, our DFT code and VASP agreed within 0.05 eV on a centre and 1 point on a share nine times in ten, but another choice of orbitals often changes a share by 10 to 60% of itself, and typically moves a centre by 0.1 eV, or by 0.3 for an early metal's d and 0.7 for a metal's p."}, "notes": ["Our DFT code projects the states on free atoms' orbitals, made orthogonal by Löwdin's method, and our own script averages over energy, so counts and shares are approximate.", "A shell's centre is the mean energy of the middle 80% of its filled states, over all its element's atoms, and its marks are the means around their 10% and 90% points. Its count includes its share of the bonds, so a formally empty shell has one too.", "Energies are from the Fermi level, and states are counted down to −17 eV. A shell may have gaps between its marks, so its centre is a mean and needn't be a level. Weight in a distant band can pull a mark far out, and the centre too.", "Densities of states are of both spins, and are converged to about 5%, except beside narrow peaks and in dips. Those at the Fermi level are averaged over about 0.1 eV, so beside a steep edge they take in its tail.", "The empty d shell of Cs isn't projected on, though those of Ca, Sr and Ba are. So the other atoms' figures take in part of that weight, and can read up to about a fifth higher than they would beside one of those three.", "The rest of the states lies in shells that aren't named, such as most elements' outer s, or in no orbital, as between the atoms. Most metals' empty p shells aren't projected on, so their neighbours' counts and shares take in part of that weight.", "These states are calculated without spin–orbit coupling, which would split Cs 5p, Se 4p, Te 5p and Tl 6p."], "caution": "The crystal's structure or ground state is in some doubt; see the notes after the results.", "values": {"filled_shells": {"Cs 5p": {"electrons_per_atom": 6.0, "centre_eV": -8.99, "lower_mark_eV": -9.5, "upper_mark_eV": -8.7}, "Tl 6s": {"electrons_per_atom": 1.6, "centre_eV": -5.81, "lower_mark_eV": -8.8, "upper_mark_eV": -2.0}, "Tl 6p": {"electrons_per_atom": 1.6, "centre_eV": null, "lower_mark_eV": null, "upper_mark_eV": -1.2}, "Te 5s": {"electrons_per_atom": 1.8, "centre_eV": -10.75, "lower_mark_eV": -12.0, "upper_mark_eV": -7.9}, "Te 5p": {"electrons_per_atom": 4.6, "centre_eV": -1.98, "lower_mark_eV": -4.3, "upper_mark_eV": -1.0}, "Se 4p": {"electrons_per_atom": 5.0, "centre_eV": -1.48, "lower_mark_eV": -3.4, "upper_mark_eV": -1.1}}, "states_at_the_fermi_level_per_eV_per_atom": 0.13, "mean_states_per_eV_per_atom_in_ranges_from_the_fermi_level": {"−1.5 to 0 eV": 0.68, "−0.3 to 0 eV": 0.14, "0 to 0.3 eV": 0.14, "0 to 1.5 eV": 0.13}, "shares_at_the_fermi_level_percent": {"Te 5p": 39, "Tl 6s": 23, "Se 4p": 19, "Tl 6p": 11, "Te 5s": 2, "the rest": 6}, "states_at_the_fermi_level_per_eV_per_atom_of_its_element": {"Tl 6s": 0.16, "Tl 6p": 0.074, "Te 5s": 0.014, "Te 5p": 0.26, "Se 4p": 0.13}}, "structure": {"cell": {"a": 8.143, "b": 5.722, "c": 8.957, "beta": 93.6}, "sites": [["Cs", "2e", 0.1332, 0.25, 0.449], ["Cs", "2e", 0.2418, 0.25, 0.9856], ["Tl", "2e", 0.5493, 0.25, 0.6631], ["Te", "2e", 0.5944, 0.25, 0.3142], ["Se", "2e", 0.8611, 0.25, 0.7811]], "relaxed_in": "r²SCAN+rVV10", "starting_structure": "a calculated one from the Alexandria database"}, "ground_state": {"method": "r²SCAN+rVV10", "program": "our DFT code", "energy_above_hull_meV_per_atom": 29, "magnetic_order": "none"}, "notes_on_the_results": {"notes": ["Part of Tl 6p lies far down, among the s bands, which pull its lower mark down to −11.3 eV, and can pull its centre too, which comes out at −4.08 eV, so neither is given as a value.", "Within 1.5 eV of the Fermi level the density of states, per eV and atom and averaged over about 0.1 eV, is highest (2.92) at −1.20 eV. It stays above half of that from −1.38 to −1.07 eV. Within 1.5 eV of the Fermi level it is lowest (0.000) at the upper end of that range.", "The remaining notes are on the crystal's structure and ground state.", "The crystal's relaxation moved far from the starting structure."]}, "run_times": {"this_property": ["Our DFT code, r²SCAN+rVV10 single point with density of states (10 atoms, 120 k-points, 768-point k-mesh for the density of states): 61 s on 16 vCPUs (Intel Xeon)."]}}